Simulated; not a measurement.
{"formula": "HfSnO4", "space_group": "Cmmm", "property": "point defect", "of": {"defect": "Cl on O's site", "site": ["O", "4i", 0, 0.3062, 0]}, "method": {"name": "r²SCAN supercell at one k-point, searched from several starting structures in PBEsol, corrected for its size, and set against HSE06's band edges", "program": "VASP 6.6.1, with our DFT code for the band edges and the permittivity, and pydefect 0.10.1 for the correction", "known_error": "Twenty donors' levels were 0.15 eV from measured ones on average, but the seven deeper than 0.1 eV were 0.4 off and the worst 1.4; formation energies were 0.5 eV off for Schottky and Frenkel pairs, nearly all in halides, and a like calculation of neutral oxygen vacancies was 0.8 eV off."}, "notes": ["Charges from +1 to −1 were calculated, in a supercell of 72 atoms whose images lie 9.6 Å apart. There, at one mean-value k-point, away from Γ, VASP relaxed twelve defect structures with PBEsol, and then, with r²SCAN, the best at each charge that the defect held. A relaxation stops, often at its first step in the second functional, once it is predicted to gain under 4 meV more in the first or 8 meV in the second, and that gain is counted. One that runs out of steps may have up to 50 meV left. The size correction (after Kumagai and Oba) uses a static permittivity of 14.2 to 17.7 by axis. Of two sites it is on the one that is lowest at a charge of +1, by 0.08 eV in PBEsol. Its other charges were started only there, and on another site its levels may differ.", "The remaining notes are on the crystal's structure and ground state.", "The gap in r²SCAN is typically 20 to 30% too narrow, by our tests."], "caution": "Some of these results are doubtful; see the notes after them.", "values": {"host_band_gap_eV": 4.12, "stable_charges": [1, 0], "further_charges_may_be_stable": true, "transition_levels": [{"charges": "+1/0", "above_valence_band_eV": null, "below_conduction_band_eV": null}], "formation_energy_with_fermi_level_at_valence_band_top_eV": {"+1": -0.29, "0": null, "-1": 8.21}, "formation_energy_with_fermi_level_in_mid_gap_eV": 1.77, "growth_for_these_energies": {"favours_the_defect": "most", "chemical_potentials_from_elements_at_0_K_eV": {"Cl": -1.2, "O": -2.29}, "in_equilibrium_with": ["the phases into which the crystal would decompose, in its place", "solid SnO₂ from the Materials Project", "solid SnCl₂ from the Materials Project"]}, "unpaired_electrons": {"+1": 0, "0": 1}}, "structure": {"cell": {"a": 6.779, "b": 6.831, "c": 3.201}, "sites": [["Hf", "2a", 0, 0, 0], ["Sn", "2c", 0.5, 0, 0.5], ["O", "4h", 0.1957, 0, 0.5], ["O", "4i", 0, 0.3062, 0]], "relaxed_in": "r²SCAN", "starting_structure": "a calculated one, made by putting other elements into a structure from the Materials Project or the Crystallography Open Database and relaxing it with the learned potential PET-OMat"}, "ground_state": {"method": "r²SCAN", "program": "our DFT code", "energy_above_hull_meV_per_atom": 26, "magnetic_order": "none"}, "notes_on_the_results": {"notes": ["Aligned by the mean electrostatic potential, HSE06's valence-band top lies 0.79 eV below r²SCAN's, and its conduction-band bottom 0.29 eV above r²SCAN's, whose gap is 3.04 eV with the supercell's settings. These values leave out spin–orbit coupling, which hardly changes the ground state's gap. Unless it is said below, a deep level stays put while those edges move, so its depth changes by that edge's shift.", "It isn't known whether the defect can turn negative.", "At a charge of +1, it has 1 Hf at 2.40 Å, 2 Sn at 2.40 Å and 5 O at 2.78 to 2.86 Å, where O had 2 Sn at 2.08 Å, 1 Hf at 2.09 Å and 5 O at 2.65 to 2.95 Å, and lies 0.3 Å off the site. At a charge of 0 the defect has the localised electron. 35% of its orbital is on one Sn, with 15% in all on two O nearby. The Sn's 5 bonds to O, of 1.99 to 2.09 Å, lengthen by between 0.06 and 0.14 Å, and its bond to Cl, of 2.40 Å, lengthens by 0.09 Å.", "These energies put the crystal 26 meV per atom above its competing phases of other formulas, which is within the functional's error, so it is taken as level with them, which narrows the chemical potentials' range or fixes them.", "At a charge of −1 the extra electrons spread widely from each of the search's usual starting structures that settled in PBEsol, whose conduction band lies too low. So three distorted starting structures were relaxed again at a k-point where that band lies 0.75 eV higher. The lowest structure that kept those electrons localised was relaxed in r²SCAN at the usual k-point, and kept them there too.", "These further numbers aren't settled. The distortion that traps the electron costs 0.98 eV, so that its light would peak at 3.10 eV.", "At a charge of 0 the electron is loosely trapped. In our tests such ones came out up to 1.1 eV deeper than in HSE06, so that charge's energy and levels aren't settled.", "These numbers aren't settled, and are only for information. With the Fermi level at the valence-band top, the formation energy came out at 3.79 eV at a charge of 0. A localised carrier's energy is from an orbital of the distorted cell without it, and moves with its band edge from r²SCAN to HSE06. Counted from the valence-band top, the runs put the level (+1/0) at 4.08 eV.", "Cl₂ and O₂ are taken as no richer than at 1000 K and 1 bar, and all else is at 0 K. With the Fermi level less than 0.29 eV above the valence-band top its energy is below zero, so it would form until it had pushed the Fermi level back.", "Only the nearest neighbours are listed, so longer bonds may be left out. HSE06 often makes so wide a gap too narrow, by a few tenths of an eV or, in the widest, by over 2 eV, so levels may lie further from one edge or both than is given, and one just inside the true gap may be missed. The edges' error also passes into the formation energies of charged states, and of those with a shallow or localised carrier."]}, "run_times": {"this_property": ["Our DFT code, r²SCAN single point (6 atoms, 128 k-points): 15 s on 4 vCPUs (AMD EPYC 7R43).", "Our DFT code, HSE06 single point (6 atoms, 64 k-points): 5 s on 16 vCPUs (AMD EPYC).", "Our DFT code, r²SCAN single point with band energies (6 atoms, 250 k-points, bands at 4 k-points): 7 s on 4 vCPUs (Intel Xeon Platinum 8488C).", "Our DFT code, r²SCAN DFPT Γ-point phonons, permittivity and Born charges with their ground state (6 atoms, 128 k-points, further k-points of its own for the field's response): 26 s on 4 vCPUs (Intel Xeon 6975P-C).", "pydefect, finite-size charge corrections, 15 runs: 2 to 5 s each on 4 vCPUs, summing to 47 s.", "Its runs, timed or not, include those on the perfect crystal, and any on an element, but not those behind its hull of competing phases."]}}